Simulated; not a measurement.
{"formula": "Mg(OH)2", "space_group": "P-3m1", "property": "relaxed structure and ground state", "method": {"name": "BEEF-vdW", "program": "VASP 6.6.1", "in_general": "The crystal is relaxed with density functional theory in VASP, a plane-wave PAW code, using BEEF-vdW, a nonlocal van der Waals functional that was trained on molecules, solids and surfaces, with spin. DFT starts from a learned potential's guess (PET-MAD or PET-OMat) where that lies near the starting structure, and from the starting structure too where the guess goes far. A few collinear magnetic orders are tried wherever a moment survives, and the relaxation keeps the starting symmetry unless such an order lowers it. All this is at 0 K, for perfectly ordered crystals, without zero-point energy, spin–orbit coupling or a Hubbard U. VASP gives the energies, forces and stresses, and our own optimiser moves the atoms and the cell, with the stress corrected for the finite cutoff."}, "structure": {"cell": {"a": 3.209, "c": 5.157}, "sites": [["Mg", "1a", 0, 0, 0], ["O", "2d", "1/3", "2/3", 0.2023], ["H", "2d", "1/3", "2/3", 0.388]], "relaxed_in": "BEEF-vdW", "starting_structure": "a measured one from the Crystallography Open Database", "before_relaxation": {"space_group": "P-3m1", "cell": {"a": 3.142, "c": 4.766}, "sites": [["Mg", "1a", 0, 0, 0], ["O", "2d", "1/3", "2/3", 0.2216], ["H", "2d", "1/3", "2/3", 0.4303]]}}, "values": {"volume_Å3_per_atom": 9.2, "density_g_per_cm3": 2.11, "formation_energy_eV_per_atom": -1.725, "band_gap_eV": 4.15, "least_direct_gap_eV": 4.15, "magnetic_order": "none"}, "measured": ["Measured at an unlisted temperature: a = 3.142 Å and c = 4.766 Å (Neues Jahrbuch für Mineralogie. Monatshefte, page 137, 1967; COD 1000054). The relaxed volume is 12.9% larger. In the measured cell, the relaxed fractional coordinates put every atom but H within 0.10 Å of its measured place, and every H within 0.21 Å. A measured place of H is often rough, above all where it was found with X-rays, which hardly see H and put it too near the atom that it is bonded to."], "notes_on_the_results": {"notes": ["Relaxed Mg(OH)₂: space group P-3m1, 5 atoms in the primitive cell, 9.20 Å³ per atom, 2.11 g/cm³", "Neighbours: Mg has 6 O at 2.13 Å [MgO₆ octahedron, angles 82 to 98°]. O has 1 H at 0.96 Å and 3 Mg at 2.13 Å. H has 1 O at 0.96 Å, and faces 3 O at 2.81 Å (O–H···O 139°, beyond van der Waals contact). The shortest Mg–Mg distance is 3.21 Å.", "The strongest bonds, judged by their lengths, form layers, and the shortest contact between those is H–H at 2.18 Å. Between atoms other than H it is O–O at 3.59 Å.", "Formation energy: −1.725 eV per atom, from hcp Mg (space group P6_3/mmc), O₂ molecules and H₂ molecules.", "Magnetism: no moments survive from a start with parallel spins.", "Band gap (BEEF-vdW): 4.15 eV, direct, at Γ."]}, "run_times": {"this_calculation": ["VASP, BEEF-vdW single point (5 atoms, 144 k-points, spin-polarised, light settings): 14 s on 16 vCPUs (AMD EPYC).", "The learned potential PET-OMat, finite-difference Hessian to precondition DFT's relaxation, 3 runs (5 atoms): 8 to 12 s each on 4 vCPUs (AMD EPYC), summing to 29 s.", "VASP, BEEF-vdW relaxation, 3 runs (5 atoms): from 25 s (144 k-points, 3 steps) to 63 s (144 k-points, 6 steps) on 16 vCPUs (AMD EPYC), summing to 2.2 min.", "VASP, BEEF-vdW single point with band energies (5 atoms, 240 k-points, bands at 177 k-points): 26 s on 16 vCPUs (AMD EPYC).", "Together these used 49 vCPU-minutes."]}}